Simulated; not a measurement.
{"formula": "RbPaI6", "space_group": "C2/m", "property": "spin–orbit splittings at the band edges", "method": {"name": "r²SCAN with spin–orbit coupling", "program": "dft", "known_error": "In our tests on 11 semiconductors with no atom heavier than tellurium, r²SCAN's split-off energies were typically 5% under the measured ones (in Carrier and Wei, arXiv:cond-mat/0403409), while its gaps are usually too narrow, and its spin splittings have had only one test against measurement (Sakano et al., arXiv:1205.3005)."}, "notes": ["The bands, and so the gap, were made self-consistent with spin–orbit coupling, with no atom moved.", "The crystal has an inversion, which with time reversal keeps every level twofold, so no band's spins are split.", "Coordinates of k are in the reciprocal axes of the conventional cell.", "The remaining notes are on the crystal's structure and ground state.", "Few compounds of Pa have been made, so a missing competing phase is likelier than usual.", "Where empty 5f levels set the gap, that in r²SCAN+rVV10 can be far narrower than a hybrid functional's, and we haven't tested it against measurement.", "With spin–orbit coupling a gap in r²SCAN+rVV10 is usually too narrow, so it needn't be nearer the real one than the gap without."], "caution": "The crystal's structure or ground state is in some doubt; see the notes after the results.", "structure": {"cell": {"a": 9.03, "b": 11.819, "c": 7.258, "beta": 104.05}, "sites": [["Rb", "2a", 0, 0, 0], ["Pa", "2d", 0, 0.5, 0.5], ["I", "4i", 0.2174, 0, 0.6299], ["I", "8j", 0.1258, 0.3246, 0.781]], "relaxed_in": "r²SCAN+rVV10", "starting_structure": "a calculated one from the Alexandria database"}, "values": {"r²SCAN_gap_without_the_coupling_eV": 1.37, "r²SCAN_gap_with_the_coupling_eV": 1.21, "valence_top_at": "Γ", "conduction_bottom_at": "Γ", "valence_spin_splitting_meV": 0, "valence_spin_splitting_coefficient_α_eV_Å": 0, "conduction_spin_splitting_meV": 0, "conduction_spin_splitting_coefficient_α_eV_Å": 0}, "ground_state": {"method": "r²SCAN+rVV10", "program": "dft", "energy_above_hull_meV_per_atom": 0, "magnetic_order": "none"}, "notes_on_the_results": {"notes": ["Without the coupling, the conduction edge at the zone-boundary point k = (0, 1, 0.5) has three levels within 269 meV. With it, the second pair of levels there lies 293 meV higher than the first, and the third 397 meV higher. The closest fit to one threefold level has a split-off energy of 244 meV. That doesn't count as a value, since they may be unrelated f levels of Pa.", "Without the coupling, the valence edge isn't a threefold level that lies clear of the other bands, so it gets no split-off energy.", "The remaining notes are on the crystal's structure and ground state.", "The crystal's strongest bonds, judged by their lengths, formed layers before its relaxation, and now form a three-dimensional network."]}, "run_times": {"this_property": ["r²SCAN single point, 2 runs (8 atoms): 10 s (24 k-points) and 25 s (120 k-points) on 4 vCPUs (Intel Xeon).", "r²SCAN single point with band energies, 2 runs (8 atoms, 24 k-points): 17 s (bands at 20 k-points) and 33 s (bands at 68 k-points) on 4 vCPUs (Intel Xeon).", "r²SCAN+SOC single point with band energies (8 atoms, 24 k-points, with a search for the band edges over many further k-points): 14 s on 16 vCPUs (Intel Xeon).", "Together these used 9.4 vCPU-minutes."]}}